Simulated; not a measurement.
{"formula": "C10H10HgI2N4", "space_group": "P-1", "property": "relaxed structure and formation energy", "method": {"name": "r²SCAN+rVV10", "program": "dft", "known_error": "On molecular and organic crystals with hydrogen in our tests, none with a Hubbard U, it put 14 formation energies 0.1 eV per atom below their measured enthalpies, and made volumes 5% too small, on average. Its competing phases and elements may have used any of our builds. Put on one zero, their energies agreed within 0.13 meV per atom in nine of ten, but about one magnetic run in fifty ended in another state."}, "notes": ["The values with spin–orbit coupling rest on a further run, with no atom moved. All the others leave it out.", "The hull is built from a list of measured and predicted phases of these elements, in the same method. Most of those were relaxed by a learned potential and then loosely by DFT, which in a few left the potential's cell as it was.", "The formation energy leaves out zero-point energy, which matters with so much hydrogen.", "The cohesive energy is relative to free atoms, and not to free molecules.", "An organic compound can lie far above the hull and still keep, since its bonds change only over high barriers.", "The groups are judged by their atoms' distances, and leave out bonds to metals.", "A label such as C1 counts that element's sites, in the structure's order.", "Our list of phases has no other structure of this formula, so none was compared.", "With spin–orbit coupling a gap in r²SCAN+rVV10 is usually too narrow, so it needn't be nearer the real one than the gap without."], "caution": "Some of these results are doubtful; see the notes after them.", "structure": {"cell": {"a": 7.247, "b": 10.312, "c": 10.6, "alpha": 115.02, "beta": 92.2, "gamma": 100.92}, "sites": [["Hg", "2i", 0.2035, 0.1786, 0.1077], ["C", "2i", 0.0956, 0.8219, 0.4599], ["C", "2i", 0.1069, 0.8225, 0.3289], ["C", "2i", 0.12, 0.7003, 0.4789], ["C", "2i", 0.1421, 0.7023, 0.2168], ["C", "2i", 0.1553, 0.5789, 0.367], ["C", "2i", 0.1677, 0.5801, 0.236], ["C", "2i", 0.2995, 0.3483, 0.9207], ["C", "2i", 0.3497, 0.4632, 0.7543], ["C", "2i", 0.3649, 0.1375, 0.8011], ["C", "2i", 0.3903, 0.2145, 0.7212], ["N", "2i", 0.2122, 0.4565, 0.1306], ["N", "2i", 0.2521, 0.4687, 0.0201], ["N", "2i", 0.309, 0.2217, 0.924], ["N", "2i", 0.3494, 0.3469, 0.7976], ["H", "2i", 0.0683, 0.9164, 0.5477], ["H", "2i", 0.0907, 0.9178, 0.3141], ["H", "2i", 0.113, 0.7012, 0.5812], ["H", "2i", 0.153, 0.7024, 0.1153], ["H", "2i", 0.1776, 0.4837, 0.3798], ["H", "2i", 0.2179, 0.439, 0.6873], ["H", "2i", 0.3862, 0.0291, 0.7769], ["H", "2i", 0.4684, 0.4701, 0.6959], ["H", "2i", 0.4345, 0.1859, 0.6186], ["H", "2i", 0.3627, 0.5665, 0.8472], ["I", "2i", 0.1943, 0.8513, 0.9285], ["I", "2i", 0.3864, 0.2349, 0.3574]], "relaxed_in": "r²SCAN+rVV10", "before_relaxation": {"source": "a measured one from the Crystallography Open Database", "space_group": "P-1", "cell": {"a": 7.584, "b": 10.408, "c": 10.506, "alpha": 113.78, "beta": 93.11, "gamma": 99.85}, "sites": [["Hg", "2i", 0.1958, 0.1738, 0.1072], ["C", "2i", 0.0966, 0.8116, 0.4623], ["C", "2i", 0.1116, 0.8188, 0.3355], ["C", "2i", 0.1158, 0.6925, 0.4803], ["C", "2i", 0.1488, 0.703, 0.222], ["C", "2i", 0.1562, 0.5767, 0.369], ["C", "2i", 0.1715, 0.5835, 0.2416], ["C", "2i", 0.2922, 0.3514, 0.9253], ["C", "2i", 0.3388, 0.4658, 0.7545], ["C", "2i", 0.356, 0.1466, 0.8077], ["C", "2i", 0.3789, 0.2202, 0.7271], ["N", "2i", 0.2138, 0.4589, 0.1346], ["N", "2i", 0.2473, 0.4726, 0.0237], ["N", "2i", 0.3031, 0.2286, 0.9316], ["N", "2i", 0.3376, 0.3509, 0.8015], ["H", "2i", 0.0728, 0.8898, 0.5372], ["H", "2i", 0.0969, 0.9012, 0.3252], ["H", "2i", 0.1022, 0.6882, 0.566], ["H", "2i", 0.1581, 0.7064, 0.1354], ["H", "2i", 0.1727, 0.4953, 0.3806], ["H", "2i", 0.2195, 0.4843, 0.7499], ["H", "2i", 0.3737, 0.0537, 0.7823], ["H", "2i", 0.377, 0.4369, 0.6632], ["H", "2i", 0.4155, 0.1883, 0.6385], ["H", "2i", 0.4208, 0.5514, 0.8197], ["I", "2i", 0.1737, 0.8495, 0.9221], ["I", "2i", 0.3974, 0.2237, 0.3423]]}}, "values": {"formation_energy_eV_per_atom": -0.005, "energy_above_hull_meV_per_atom": 260, "cohesive_energy_eV_per_atom": 4.57, "band_gap_eV": 1.68, "gap_is_direct": true, "least_direct_gap_eV": 1.68, "density_g_per_cm3": 3.05, "volume_Å3_per_atom": 12.94, "magnetic_order": "none", "formation_energy_with_spin_orbit_eV_per_atom": -0.004, "band_gap_with_spin_orbit_eV": 1.5, "least_direct_gap_with_spin_orbit_eV": 1.5, "covalent_groups_of_non_metals_per_formula_unit": {"C10H10N4": 1}, "dimensions_of_bonding": 0, "is_polar": false, "nearest_neighbours_Å": {"C–H": 1.08, "N–N": 1.27, "C–N": 1.34, "Hg–N": 2.3, "Hg–I": 2.69}, "neighbours": {"Hg": "2 N at 2.30 and 2.76 Å and 3 I (1 at 2.69, 1 at 2.83 and 1 at 3.08 Å)", "C1, C2, C3, C4 and C5": "1 H at 1.08 to 1.09 Å and 2 C at 1.38 to 1.40 Å (C–C–C 119 to 120°)", "C6": "1 N at 1.40 Å and 2 C at 1.40 Å", "C7": "3 N (1 at 1.34 and 2 at 1.36 Å)", "C8": "3 H at 1.09 Å and 1 N at 1.45 Å", "C9 and C10": "1 H at 1.08 Å, 1 N at 1.35 to 1.36 Å and 1 C at 1.38 Å (N–C–C 107 to 109°)", "N1": "1 N at 1.27 Å, 1 C at 1.40 Å (N–N–C 115°) and 1 Hg at 2.76 Å", "N2": "1 N at 1.27 Å and 1 C at 1.36 Å (N–N–C 114°)", "N3": "2 C at 1.34 and 1.35 Å (107° apart) and 1 Hg at 2.30 Å", "N4": "3 C (2 at 1.36 and 1 at 1.45 Å)", "H1, H2, H3, H4, H5, H6, H7, H8, H9 and H10": "1 C at 1.08 to 1.09 Å", "I1": "2 Hg at 2.83 and 3.08 Å (84° apart)", "I2": "1 Hg at 2.69 Å"}, "shortest_distances_of_other_pairs_Å": {"Hg–C": 3.17, "Hg–Hg": 3.97}, "lowest_mixture_of_other_formulas": [{"formula": "NH4I", "space_group": "P4/nmm", "share_of_atoms": 0.444, "formation_energy_eV_per_atom": -0.499, "structure_is_from": "the Materials Project"}, {"formula": "C", "share_of_atoms": 0.333}, {"formula": "C3H6N6", "space_group": "P2_1/c", "share_of_atoms": 0.185, "formation_energy_eV_per_atom": -0.23}, {"formula": "Hg", "share_of_atoms": 0.037}], "energy_above_that_mixture_meV_per_atom": 260}, "measured": ["Measured at 294 K: a = 7.584 Å, b = 10.408 Å, c = 10.506 Å, α = 113.78°, β = 93.11° and γ = 99.85° (Inorganic Chemistry, 2007; COD 4306924). The relaxed volume is 5.7% smaller. In the measured cell, the relaxed fractional coordinates put every atom but H within 0.19 Å of its measured place, and every H within 0.72 Å. A measured place of H is often rough, above all where it was found with X-rays, which hardly see H and put it too near the atom that it is bonded to. One Hg atom's 2 nearest I in the measured crystal lie at a mean of 2.70 Å, and in the relaxed one the same atoms lie at a mean of 2.76 Å. Either the calculation or the measurement may be at fault, since published coordinates are often much less sure than the cell."], "notes_on_the_results": {"notes": ["DFT reaches this structure both by itself and after a learned potential has taken the relaxation's first steps. No distortion of lower symmetry was looked for, except any that an order of spins or orbitals brings, so the crystal may be unstable against one.", "Its volume ends 6% smaller than in the measured structure from which it began. The calculation leaves out thermal and zero-point expansion.", "Through its 2 N and 3 I, Hg shares an edge with 1 Hg. That count leaves out C.", "The strongest bonds, judged by their lengths, form separate Hg₂C₂₀N₈H₂₀I₄ groups, and the shortest contact between those is H–H at 2.27 Å. Between atoms other than H it is N–N at 3.17 Å.", "The formation energy is relative to solid Hg, graphite, N₂ molecules, H₂ molecules and solid I₂.", "No moments survive from a start with parallel spins.", "The band gap is direct, at the zone-boundary point k = (0, 0.5, −0.5). The conduction bands are as low at Γ, to within 0.01 eV. Here k is in the reciprocal axes of the conventional cell.", "In our tests on crystals of molecules, so narrow a gap in r²SCAN+rVV10 was typically 25 to 40% narrower than HSE06's, which may itself be too narrow."]}, "run_times": {"relaxation_and_ground_state": ["The learned potential PET-MAD, first guess at the structure, which DFT may not use (54 atoms): 24 s on 4 vCPUs (Intel Xeon).", "r²SCAN+rVV10 single point, 3 runs (54 atoms): from 16 s (12 k-points) to 32 s (18 k-points, spin-polarised) on 16 vCPUs (Intel Xeon), summing to 79 s.", "r²SCAN+rVV10 relaxation, 4 runs (54 atoms): from 43 s (18 k-points, 7 steps) to 93 s (12 k-points, 17 steps) on 16 vCPUs (Intel Xeon), summing to 4.6 min.", "r²SCAN+rVV10 single point with band energies, 2 runs (54 atoms, 18 k-points): 31 s (bands at 64 k-points) and 32 s (bands at 16 k-points) on 16 vCPUs.", "r²SCAN+rVV10+SOC single point with band energies, 2 runs (54 atoms, 12 k-points): 41 s (bands at 13 k-points) and 42 s (with a search for the band edges over many further k-points) on 16 vCPUs (Intel Xeon).", "Together these used 2.3 vCPU-hours."]}}